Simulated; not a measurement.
{"formula": "Co2Zn3Si", "space_group": "Fd-3m", "property": "relaxed structure and formation energy", "method": {"name": "r²SCAN", "program": "dft", "known_error": "On magnetic metals in our tests, it missed measured formation enthalpies by 0.08 eV per atom and volumes by 2% on average. Its competing phases and elements may have used any of our builds. Put on one zero, their energies agreed within 0.13 meV per atom in nine of ten, but about one magnetic run in fifty ended in another state."}, "notes": ["A learned potential took the relaxation's first steps, and DFT finished it. No distortion of lower symmetry was looked for, except any that an order of spins or orbitals brings, so the crystal may be unstable against one.", "The hull is built from a list of measured and predicted phases of these elements, in the same method. Most of those were relaxed by a learned potential and then loosely by DFT, which in a few left the potential's cell as it was.", "In our tests the cohesive energies of 22 transition metals missed by 0.4 eV per atom on average, and a compound carries its elements' errors in proportion.", "The states at the Fermi level are averaged over about 0.1 eV.", "The formation energy is relative to ferromagnetic fcc Co (lower in r²SCAN than its usual form), hcp Zn and diamond Si.", "Our list of phases has no other structure of this formula, so none was compared.", "r²SCAN puts the magnetic metals Cr, Fe and Co too low in energy beside many of their compounds, so one that has been made can seem unstable, most of all where that element is among its competing phases. In our tests, the formation energies of CoSb, Co₂P, Zr₂Co, HfCo₂, FeGe, FeSi and Cr₃Si lay about 0.1 to 0.2 eV per atom above measured ones, but those of Pt's alloys with Cr or Fe (CrPt₃, FePt, FePt₃ and Fe₃Pt) lay about as far below.", "r²SCAN can give a metal moments that are too large, or that the real one lacks, and can choose the wrong order."], "structure": {"origin_choice": 2, "cell": {"a": 10.553}, "sites": [["Co", "32e", 0.2099, 0.2099, 0.2099], ["Zn", "48f", 0.437, 0.125, 0.125], ["Si", "16c", 0, 0, 0]], "relaxed_in": "r²SCAN", "before_relaxation": {"source": "a guess, made by putting other elements into another crystal's structure, and relaxing or resizing it with learned potentials", "space_group": "Fd-3m", "origin_choice": 2, "cell": {"a": 10.546}, "sites": [["Co", "32e", 0.2098, 0.2098, 0.2098], ["Zn", "48f", 0.4371, 0.125, 0.125], ["Si", "16c", 0, 0, 0]]}}, "values": {"formation_energy_eV_per_atom": -0.197, "energy_above_hull_meV_per_atom": 8, "cohesive_energy_eV_per_atom": 3.29, "band_gap_eV": 0.0, "states_at_fermi_level_per_eV_per_atom": 0.26, "unenhanced_sommerfeld_coefficient_mJ_per_K2_per_mol_of_atoms": 0.62, "density_g_per_cm3": 7.73, "volume_Å3_per_atom": 12.24, "magnetic_order": "antiferromagnetic", "kind_of_order_is_decided_in_this_method": true, "net_moment_μB_per_formula_unit": 0.0, "dimensions_of_bonding": 3, "is_polar": false, "nearest_neighbours_Å": {"Co–Si": 2.29, "Co–Zn": 2.48}, "neighbours": {"Co": "3 Si at 2.29 Å, 6 Zn (3 at 2.48 and 3 at 2.71 Å) and 3 Co at 2.53 Å [icosahedron]", "Zn": "4 Co (2 at 2.48 and 2 at 2.71 Å), 2 Si at 2.72 Å and 8 Zn (4 at 2.80 and 4 at 2.81 Å)", "Si": "6 Co at 2.29 Å and 6 Zn at 2.72 Å [icosahedron]"}, "shortest_distances_of_other_pairs_Å": {"Si–Si": 3.73}, "lowest_mixture_of_other_formulas": [{"formula": "Co2Zn11", "space_group": "I-43m", "share_of_atoms": 0.406, "formation_energy_eV_per_atom": -0.065, "structure_is_from": "the Materials Project"}, {"formula": "CoSi", "space_group": "P2_13", "share_of_atoms": 0.333, "formation_energy_eV_per_atom": -0.479, "structure_is_from": "the Materials Project"}, {"formula": "Co2Zn3", "space_group": "P4_132", "share_of_atoms": 0.26, "formation_energy_eV_per_atom": -0.069, "structure_is_from": "our own calculations"}], "energy_above_that_mixture_meV_per_atom": 8}, "notes_on_the_results": {"notes": ["The relaxed crystal is itself among the listed phases, one built by analogy with a form of Ni₂Zn₃Si."]}, "run_times": {"relaxation_and_ground_state": ["The learned potential PET-OMat, first guess at the structure, which DFT may not use (24 atoms): 11 s on 4 vCPUs (AMD EPYC).", "r²SCAN single point, 4 runs (24 atoms): from 11 s (3×3×3 k-mesh, spin-polarised) to 22 s (7×7×7 k-mesh) on 4 vCPUs, summing to 61 s.", "r²SCAN single point, 22 runs (spin-polarised): from 7 s to 2.5 min (both of those: 24 atoms, 6×6×6 k-mesh, light settings) on 16 vCPUs, summing to 19 min.", "r²SCAN relaxation, 3 runs (24 atoms): from 7 s (5×5×5 k-mesh, 6 steps) to 27 s (7×7×7 k-mesh, spin-polarised, 5 steps) on 16 vCPUs, summing to 46 s.", "r²SCAN single point with band energies (24 atoms, 7×7×7 k-mesh, bands at 47 k-points, spin-polarised): 42 s on 16 vCPUs (Intel Xeon).", "Together these used 5.4 vCPU-hours."]}}